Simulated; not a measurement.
{"formula": "SrGeO3", "space_group": "P2_12_12_1", "property": "electric field gradients and quadrupole couplings", "method": {"name": "r²SCAN", "program": "dft", "known_error": "In our tests on 74 crystals, 83 quadrupole couplings of various elements lay typically 10% from the measured ones, and within 25% four times in five, though small ones can be far off."}, "notes": ["The gradients are for atoms at rest. Vzz is the tensor's principal value of largest size. A coupling is the size of eQVzz/h, for the isotope's tabulated quadrupole moment Q (Stone, IAEA, INDC(NDS)-0833, 2021). A site's number counts its element's sites in the structure's order.", "The remaining notes are on the crystal's structure and ground state.", "The gap in r²SCAN is typically 20 to 30% too narrow, by our tests."], "caution": "Some of these results are doubtful; see the notes after them.", "values": {"sites": {"Sr": {"Vzz_1e21_V_per_m2": 5.44, "asymmetry": 0.62, "isotope": "87Sr", "quadrupole_coupling_size_MHz": 40.1, "highest_NQR_line_MHz": 6.48}, "Ge": {"Vzz_1e21_V_per_m2": -13.2, "asymmetry": 0.87, "isotope": "73Ge", "quadrupole_coupling_size_MHz": 62.5, "highest_NQR_line_MHz": 9.75}, "O1": {"Vzz_1e21_V_per_m2": 7.9, "asymmetry": 0.85, "Vzz_axis": "at 24° to its shortest bond (to Ge)", "isotope": "17O", "quadrupole_coupling_size_MHz": 4.89, "highest_NQR_line_MHz": 1.33}, "O2": {"Vzz_1e21_V_per_m2": 9.42, "asymmetry": 0.14, "Vzz_axis": "towards a neighbouring Ge", "isotope": "17O", "quadrupole_coupling_size_MHz": 5.83, "highest_NQR_line_MHz": 1.74}, "O3": {"Vzz_1e21_V_per_m2": 10.4, "asymmetry": 0.07, "Vzz_axis": "towards a neighbouring Ge", "isotope": "17O", "quadrupole_coupling_size_MHz": 6.41, "highest_NQR_line_MHz": 1.92}}}, "structure": {"cell": {"a": 4.379, "b": 5.532, "c": 12.379}, "sites": [["Sr", "4a", 0.2186, 0.1742, 0.3635], ["Ge", "4a", 0.1769, 0.8152, 0.5806], ["O", "4a", 0.2292, 0.2841, 0.9453], ["O", "4a", 0.2308, 0.1236, 0.585], ["O", "4a", 0.2523, 0.3805, 0.1855]], "relaxed_in": "r²SCAN", "starting_structure": "a guess, made by putting other elements into another crystal's structure, and relaxing or resizing it with learned potentials"}, "ground_state": {"method": "r²SCAN", "program": "dft", "energy_above_hull_meV_per_atom": 38, "magnetic_order": "none"}, "notes_on_the_results": {"notes": ["By Löwdin's projections, O1's p orbital along the axis of Vzz holds 1.54 electrons, and the two across it 1.75 each on average; O2's p orbital along the axis of Vzz holds 1.53 electrons, and the two across it 1.76 each on average; O3's p orbital along the axis of Vzz holds 1.51 electrons, and the two across it 1.76 each on average. These counts move charge from anions to cations, so they compare only between sites with like neighbours, and to about 0.03 electron. In our tests such counts followed large changes of a gradient, but not always those of about 10%.", "Where the asymmetry is near 1, Vzz's sign and axis say little.", "The remaining notes are on the crystal's structure and ground state.", "The crystal lies 38 meV per atom above another structure of this formula, a measured one (COD 1530475) in space group P-1."]}, "run_times": {"this_property": ["r²SCAN single point with electric field gradients (20 atoms, 120 k-points): 32 s on 4 vCPUs (AMD EPYC).", "r²SCAN single point (20 atoms, 120 k-points): 51 s on 4 vCPUs (AMD EPYC).", "Together these used 5.5 vCPU-minutes."]}}